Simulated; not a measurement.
{"formula": "Ba4Pt3Ag", "space_group": "Pmm2", "property": "Bader charges", "method": {"name": "r²SCAN, with Bader's analysis of the density", "program": "our DFT code", "known_error": "In our tests on over 100 crystals, our DFT code's and VASP's mean charges of an element differed by 0.01 e in the median, and by about 0.3 e at most, in perchlorates, where our DFT code's match a calculation with all the electrons."}, "notes": ["Sites are numbered by element in the order of the structure's list, and are given only where an element's atoms differ by 0.05 e or more.", "A Bader charge is not an oxidation state: in a salt it's usually smaller, and in an alloy it also counts how the atoms share the space.", "Our own script averages the atoms' charges, and gives any maximum of the density on a bond between two like atoms of a non-metal or metalloid to those atoms.", "Electrons between the atoms, as in an electride, count as an atom's unless the density has a maximum there.", "The values leave out spin–orbit coupling."], "structure": {"cell": {"a": 4.401, "b": 4.77, "c": 11.787}, "sites": [["Ba", "1a", 0, 0, 0], ["Ba", "1b", 0, 0.5, 0.2918], ["Ba", "1c", 0.5, 0, 0.5064], ["Ba", "1d", 0.5, 0.5, 0.766], ["Pt", "1a", 0, 0, 0.7205], ["Pt", "1b", 0, 0.5, 0.5619], ["Pt", "1c", 0.5, 0, 0.2126], ["Ag", "1d", 0.5, 0.5, 0.0785]], "relaxed_in": "r²SCAN", "starting_structure": "a calculated one from the Alexandria database"}, "values": {"mean_charges_e": {"Ba": 1.21, "Pt": -1.35, "Ag": -0.79}, "charges_of_unlike_sites_e": {"Pt1": -1.34, "Pt2": -1.33, "Pt3": -1.4}, "mean_basin_volumes_Å3": {"Ba": 28.3, "Pt": 34.2, "Ag": 31.6}}, "ground_state": {"method": "r²SCAN", "program": "our DFT code", "energy_above_hull_meV_per_atom": 31, "magnetic_order": "none"}, "run_times": {"this_property": ["Our DFT code, r²SCAN single point with Bader charges (8 atoms, 336 k-points): 49 s on 4 vCPUs (AMD EPYC)."]}}